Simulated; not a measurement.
{"formula": "GeB2O3F2", "space_group": "P31m", "property": "band gap under pressure", "method": {"name": "r²SCAN+rVV10, from cells of slightly less and more volume with the shape and atoms relaxed, at 0 K", "program": "dft", "known_error": "In our tests of r²SCAN on nine mostly stiff crystals without moments, the gap's dE/d ln V was on average 1.0 eV from the measured one and its dE/dP 7 meV per GPa, though a soft crystal's error per GPa can be many times that."}, "notes": ["Its molecules, chains or layers are only weakly bound to one another, so the modulus, and any slope per GPa, is rough.", "The remaining notes are on the crystal's structure and ground state.", "The gap in r²SCAN+rVV10 is typically 20 to 30% too narrow, by our tests."], "values": {"gap_slope_with_pressure_meV_per_GPa": 29.7, "gap_slope_with_log_volume_eV": -1.68, "least_direct_gap_slope_with_log_volume_eV": -1.87, "hydrostatic_bulk_modulus_GPa": 56.4}, "structure": {"cell": {"a": 4.413, "c": 4.558}, "sites": [["Ge", "1a", 0, 0, 0], ["B", "2b", "1/3", "2/3", 0.3755], ["O", "3c", 0.3746, 0, 0.2661], ["F", "2b", "1/3", "2/3", 0.6815]], "relaxed_in": "r²SCAN+rVV10", "starting_structure": "a guess, made by putting other elements into another crystal's structure, and relaxing or resizing it with learned potentials"}, "ground_state": {"method": "r²SCAN+rVV10", "program": "dft", "energy_above_hull_meV_per_atom": 0, "band_gap_eV": 5.66, "magnetic_order": "none"}, "notes_on_the_results": {"notes": ["With 2% less and more volume (steps of 0.02 in ln V), and the shape and atoms relaxed, the pressure changes by +1.24 and −1.01 GPa, which is a bulk modulus of 56.4 GPa. Each 1% of volume changes a by 0.12% and c by 0.76%.", "The r²SCAN+rVV10 gap changes by +34 meV when squeezed and by −33 meV when stretched, so dE/d ln V is −1.68 eV and dE/dP is 29.7 meV per GPa.", "The least direct gap changes by +37 meV when squeezed and by −38 meV when stretched, so its dE/d ln V is −1.87 eV and its dE/dP is 33.2 meV per GPa."]}, "run_times": {"this_property": ["r²SCAN+rVV10 relaxation in a fixed cell, 5 runs (8 atoms, 648 k-points): from 6 s (1 step) to 9 s (6 steps) on 16 vCPUs, summing to 37 s.", "r²SCAN+rVV10 single point with band energies, 3 runs (8 atoms, 5×5×5 k-mesh, bands at 65 k-points): 6 to 8 s each on 4 vCPUs (AMD EPYC), summing to 22 s.", "Together these used 11 vCPU-minutes."]}}